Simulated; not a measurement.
{"formula": "BaSr2F6", "space_group": "I4/mmm", "property": "refractive index and optical absorption", "method": {"name": "r²SCAN by independent particles, moved to HSE06's gap, without excitons, local fields, phonons or spin–orbit coupling", "program": "dft", "known_error": "In our tests on 54 crystals with direct gaps over 1.2 eV, it missed the refractive index measured below the gap by 3% on average, while Abbe numbers were about a quarter too high, and absorption near the edge was often only half the measured."}, "notes": ["The onsets rest on HSE06's gap, which is too narrow in such halides, and leave out excitons, which lower a real edge and so take back part of that error. In our tests on five, that gap lay from 1.5 eV under the measured edge of absorption to 0.3 above it.", "The remaining notes are on the crystal's structure and ground state.", "The gap of a halide in r²SCAN is typically 25 to 35% too narrow, by our tests."], "structure": {"cell": {"a": 4.177, "c": 17.895}, "sites": [["Ba", "2a", 0, 0, 0], ["Sr", "4e", 0, 0, 0.3295], ["F", "4d", 0, 0.5, 0.25], ["F", "8g", 0, 0.5, 0.0904]], "relaxed_in": "r²SCAN", "starting_structure": "a calculated one from the Alexandria database"}, "values": {"refractive_index_at_long_wavelengths": 1.48, "electronic_permittivity": 2.18, "refractive_index_at_589_nm": 1.48, "refractive_index_at_589_nm_by_polarisation": {"across c": 1.48, "along c": 1.49}, "birefringence_at_long_wavelengths": 0.002, "birefringence_at_589_nm": 0.002, "abbe_number": 100, "onset_of_direct_absorption_at_1_per_μm_eV": 8.83, "onset_above_band_gap_eV": 0.17, "onset_of_direct_absorption_at_10_per_μm_eV": 9.83, "direct_absorption_at_589_nm_per_μm": 0, "efficiency_of_an_ideal_solar_cell_0.5_μm_thick_by_direct_absorption_percent": 0.0}, "ground_state": {"method": "r²SCAN", "program": "dft", "energy_above_hull_meV_per_atom": 14, "magnetic_order": "none"}, "notes_on_the_results": {"notes": ["Every transition is moved up by 1.41 eV, which makes the least direct gap 8.80 eV, as in HSE06. The band gap in HSE06 is 8.66 eV, and without phonons nothing is absorbed between the two.", "The transition across r²SCAN's least direct gap, at Γ, is allowed: its Kane energy 2|p|²/m is 1.34 eV, as a mean over polarisations (2.0 across c and 0.00 along c). That is summed over the 2 transitions within about 0.03 eV of the lowest. Another strong transition lies only 0.07 eV higher, and isn't counted.", "Up to 16 eV, the mean ε₂, smoothed, has peaks of 1.3 at 11.1 eV, 3.7 at 12.8 eV and 2.3 at 15.0 eV."]}, "run_times": {"this_property": ["HSE06 single point with band energies (9 atoms, 75 k-points, bands at 6 k-points): 19 s on 16 vCPUs (AMD EPYC).", "r²SCAN single point with independent-particle optics, 2 runs (9 atoms, 100 k-points): 8 s (1 k-point for the optics, 39 empty bands) and 1.9 min (52 empty bands) on 4 vCPUs (AMD EPYC).", "Together these used 13 vCPU-minutes."]}}